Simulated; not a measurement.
{"formula": "CaGa2Se4", "space_group": "I422", "property": "point defect", "of": {"defect": "interstitial Ga"}, "method": {"name": "r²SCAN+rVV10 supercell at one k-point, searched from several starting structures in PBEsol, corrected for its size, and set against HSE06's band edges", "program": "VASP 6.6.1, with our DFT code for the band edges and the permittivity, and pydefect 0.10.1 for the correction"}, "notes": ["Charges from +3 to −1 were calculated, in a supercell of 56 atoms whose images lie 12.3 Å apart. There, at one mean-value k-point, away from Γ, VASP relaxed eight defect structures with PBEsol, and then, with r²SCAN+rVV10, the best at each charge that the defect held. A relaxation stops, often at its first step in the second functional, once it is predicted to gain under 4 meV more in the first or 8 meV in the second, and that gain is counted. One that runs out of steps may have up to 50 meV left. The size correction (after Kumagai and Oba) uses a static permittivity of 11.6 to 18.2 by axis.", "The remaining notes are on the crystal's structure and ground state.", "The gap in r²SCAN+rVV10 is typically 20 to 30% too narrow, by our tests."], "caution": "Some of these results are doubtful; see the notes after them.", "values": {"host_band_gap_eV": 2.63, "stable_charges": [3, 2, 1, 0], "transition_levels": [{"charges": "+3/+2", "above_valence_band_eV": 0.1, "below_conduction_band_eV": 2.52}, {"charges": "+2/+1", "above_valence_band_eV": 0.16, "below_conduction_band_eV": 2.46}, {"charges": "+1/0", "above_valence_band_eV": 2.6, "below_conduction_band_eV": 0.02, "kind": "shallow donor"}], "formation_energy_with_fermi_level_at_valence_band_top_eV": {"+3": -0.64, "+2": -0.54, "+1": -0.37, "0": 2.23}, "formation_energy_with_fermi_level_in_mid_gap_eV": 0.94, "growth_for_these_energies": {"favours_the_defect": "most", "chemical_potentials_from_elements_at_0_K_eV": {"Ga": -0.59}, "in_equilibrium_with": ["the phases into which the crystal would decompose, in its place", "solid Ga₂Se₃ from the Materials Project", "solid GaSe from the Materials Project"]}, "opposite_growth": {"chemical_potentials_from_elements_at_0_K_eV": {"Ga": -1.74}, "in_equilibrium_with": ["the phases into which the crystal would decompose, in its place", "elemental Se", "solid Ga₂Se₃ from the Materials Project"], "adds_to_formation_energy_eV": 1.15}, "unpaired_electrons": {"+3": 0, "+2": 1, "+1": 0}, "capture_of_a_carrier": {"charge_before": 2, "captures": "electron", "zero_phonon_line_eV": 2.46, "relaxation_energy_eV": 0.53, "mean_phonon_energy_meV": 17, "huang_rhys_factor": 31.7, "classical_barrier_to_nonradiative_capture_eV": 1.76, "emission_peak_if_radiative_eV": 1.93, "emission_width_at_300_K_eV": 0.4}}, "structure": {"cell": {"a": 7.487, "c": 6.196}, "sites": [["Ca", "2a", 0, 0, 0], ["Ga", "4c", 0, 0.5, 0], ["Se", "8j", 0.1749, 0.6749, 0.25]], "relaxed_in": "r²SCAN+rVV10", "starting_structure": "a calculated one from the Alexandria database"}, "ground_state": {"method": "r²SCAN+rVV10", "program": "our DFT code", "energy_above_hull_meV_per_atom": 34, "magnetic_order": "none"}, "notes_on_the_results": {"notes": ["Aligned by the mean electrostatic potential, HSE06's valence-band top lies 0.27 eV below r²SCAN+rVV10's, and its conduction-band bottom 0.32 eV above r²SCAN+rVV10's, whose gap is 2.04 eV with the supercell's settings. Unless it is said below, a deep level stays put while those edges move, so its depth changes by that edge's shift.", "The level (+1/0) is shallow: no deeper state of its electron was found by a search that began in PBEsol, and a hydrogen-like model with a calculated band mass of 0.33 free-electron masses binds it by roughly 0.024 eV.", "At a charge of +3, it has 4 Se at 2.43 to 2.57 Å. At a charge of +2, with one unpaired electron and 41% of the atoms' spin on one Ga, it has 4 Se at 2.66 to 2.91 Å. At a charge of +1, it has 8 Se at 3.11 to 3.19 Å, 2 Ca at 3.35 Å and 3 Ga at 3.75 to 3.79 Å.", "These energies put the crystal 25 meV per atom above its competing phases of other formulas, which is within the functional's error, so it is taken as level with them, which narrows the chemical potentials' range or fixes them. From its element at 0 K, whatever else that would form, it costs 0.59 eV less.", "At a charge of +2 the defect can capture an electron from the conduction-band bottom, which frees 2.46 eV. The atoms then move, by 6.9 amu^½ Å in mass-weighted distance, and give 0.53 eV to phonons, so the emission peaks at 1.93 eV. Of that relaxation, 0.13 eV is the correction for the cell's size, mostly for the ions' polarisation beyond it. The motion and its forces are only those within the cell. By the forces that set off that motion, the phonons' mean energy is 17 meV, and so the Huang–Rhys factor is 32. That makes the band 0.22 eV wide at half its height in the cold, and 0.40 eV at 300 K. The two states' parabolas cross 1.8 eV up, which is the classical barrier to capture without light. Any error in HSE06's gap passes into these energies. Stiff modes rule the phonons' mean energy, so the Huang–Rhys factor is a lower bound. In our tests in GaN, this method's emission peaks were 0.15 to 0.9 eV too low.", "That near the valence-band top, and at so high a charge, (+3/+2) and (+2/+1) may not lie in the gap at all, given the error of the correction for the cell's size. No search was made for a distortion that traps its electron on the host's atoms, and one so light is taken to stay free.", "With the Fermi level at the valence-band top, the formation energy is 5.52 eV at a charge of −1. By these runs that charge is never stable, and in a larger cell the defect may not keep it.", "With the Fermi level less than 0.37 eV above the valence-band top its energy is below zero, so it would form until it had pushed the Fermi level back.", "The size correction reaches 1.6 eV, so the energy at a charge of +3 is less sure. The level (+3/+2) lies inside r²SCAN's own valence band, and would leave the gap if it moved with that edge to HSE06's. The level (+2/+1) lies inside r²SCAN's own valence band, and would leave the gap if it moved with that edge to HSE06's. The charge +2 is stable by only 0.03 eV, which is within this method's error, so it may not be stable at all. Each charge's spin was chosen at a k-point that splits degenerate levels, and in PBEsol unless another came close there, so a higher one may be the true one. Only its likeliest places were calculated, so a lower one may have been missed. Only the nearest neighbours are listed, so longer bonds may be left out. HSE06 often makes so wide a gap too narrow, by a few tenths of an eV or, in the widest, by over 2 eV, so levels may lie further from one edge or both than is given, and one just inside the true gap may be missed. The edges' error also passes into the formation energies of charged states, and of those with a shallow or localised carrier.", "The remaining notes are on the crystal's structure and ground state.", "The crystal lies 34 meV per atom above another structure of this formula, a measured one (COD 1537523) in space group Fddd."], "on_the_method": {"known_error": "This sort of defect wasn't checked systematically, but donors' levels deeper than 0.1 eV were 0.4 eV from measured ones on average, and anion vacancies' 0.6 eV; formation energies were 0.5 eV off for Schottky and Frenkel pairs, nearly all in halides, and a like calculation of neutral oxygen vacancies was 0.8 eV off."}}, "run_times": {"this_property": ["Our DFT code, r²SCAN single point, 2 runs (7 atoms): 6 s (45 k-points) and 11 s (6×6×6 k-mesh) on 4 vCPUs (AMD EPYC).", "Our DFT code, r²SCAN single point with band energies, 4 runs (7 atoms): from 4 s (5×5×5 k-mesh, bands at 4 k-points) to 14 s (45 k-points, bands at 61 k-points) on 4 vCPUs (AMD EPYC), summing to 35 s.", "Our DFT code, HSE06 single point with band energies (7 atoms, 45 k-points, bands at 6 k-points): 69 s on 16 vCPUs (Intel Xeon).", "Our DFT code, r²SCAN DFPT Γ-point phonons, permittivity and Born charges with their ground state (7 atoms, 5×5×5 k-mesh, further k-points of its own for the field's response): 53 s on 16 vCPUs (Intel Xeon).", "pydefect, finite-size charge corrections, 13 runs: 2 to 4 s each on 4 vCPUs, summing to 36 s.", "Its runs, timed or not, include those on the perfect crystal, and any on an element, but not those behind its hull of competing phases."]}}